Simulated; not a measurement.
{"formula": "MoMnP", "space_group": "P2_1/m", "property": "altermagnetism and spin splitting", "method": {"name": "r²SCAN", "program": "dft", "known_error": "Its classing of a given order agreed with a second analysis for all 137 antiferromagnets in our tests, so it is as sure as the calculated order and structure."}, "notes": ["The remaining notes are on the crystal's structure and ground state.", "r²SCAN can give a metal moments that are too large, or that the real one lacks, and can choose the wrong order."], "caution": "The crystal's structure or ground state is in some doubt; see the notes after the results.", "structure": {"cell": {"a": 6.066, "b": 3.619, "c": 10.435, "beta": 90.24}, "sites": [["Mo", "2e", 0.0306, 0.25, 0.2205], ["Mo", "2e", 0.5457, 0.25, 0.1183], ["Mo", "2e", 0.6477, 0.25, 0.4137], ["Mn", "2e", -0.0006, 0.25, 0.5863], ["Mn", "2e", 0.1364, 0.25, 0.964], ["Mn", "2e", 0.6312, 0.25, 0.7027], ["P", "2e", 0.2458, 0.25, 0.421], ["P", "2e", 0.2587, 0.25, 0.7523], ["P", "2e", 0.7549, 0.25, 0.9133]], "relaxed_in": "r²SCAN", "starting_structure": "a calculated one from the Alexandria database"}, "values": {"is_altermagnet": false, "largest_spin_moment_within_a_sphere_μB": 2.47}, "ground_state": {"method": "r²SCAN", "program": "dft", "energy_above_hull_meV_per_atom": 24, "magnetic_order": "antiferromagnetic", "kind_of_order_is_decided_in_this_method": false}, "notes_on_the_results": {"notes": ["In the calculated order, spins are parallel out to 3.62 Å, and opposed in all of the Mn1–Mn3 pairs at 4.02 Å and in all of the Mn1–Mn2 pairs at 4.02 Å. An element's sites are numbered as they come in the structure. The real crystal's pattern can be another.", "It isn't an altermagnet, since a translation takes one spin's atoms to the other's, which makes the two spins' bands the same at every k-point. None of the orders that were searched is one.", "The remaining notes are on the crystal's structure and ground state.", "Another structure of this formula, one built by analogy with a form of MoFeP, in space group Pnma, lies 15 meV per atom below the crystal.", "The magnetic order is undecided, since the lowest states are too close to rank with confidence."]}}